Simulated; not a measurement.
{"formula": "SrGa2Se4", "space_group": "Cccm", "property": "electric field gradients and quadrupole couplings", "method": {"name": "r²SCAN+rVV10", "program": "dft", "known_error": "In our tests on 74 crystals, 83 quadrupole couplings of various elements lay typically 10% from the measured ones, and within 25% four times in five, though small ones can be far off."}, "notes": ["The gradients are for atoms at rest. Vzz is the tensor's principal value of largest size. A coupling is the size of eQVzz/h, for the isotope's tabulated quadrupole moment Q (Stone, IAEA, INDC(NDS)-0833, 2021). A site's number counts its element's sites in the structure's order.", "The remaining notes are on the crystal's structure and ground state.", "The gap in r²SCAN+rVV10 is typically 20 to 30% too narrow, by our tests."], "caution": "The crystal's structure or ground state is in some doubt; see the notes after the results.", "structure": {"cell": {"a": 6.26, "b": 10.871, "c": 10.921}, "sites": [["Sr", "4a", 0, 0, 0.25], ["Ga", "8l", 0.0013, 0.2605, 0], ["Se", "8k", 0.25, 0.25, 0.1693], ["Se", "8l", 0.2352, 0.9189, 0]], "relaxed_in": "r²SCAN+rVV10", "starting_structure": "a calculated one from the Materials Project"}, "values": {"sites": {"Sr": {"Vzz_1e21_V_per_m2": 2.49, "asymmetry": 0.51, "isotope": "87Sr", "quadrupole_coupling_size_MHz": 18.4, "highest_NQR_line_MHz": 3.0}, "Ga": {"Vzz_1e21_V_per_m2": -2.07, "asymmetry": 0.45, "Vzz_axis": "at 26° to its shortest bond (to Se)", "isotope": "69Ga", "quadrupole_coupling_size_MHz": 8.57, "highest_NQR_line_MHz": 4.43}, "Se1": {"Vzz_1e21_V_per_m2": -21.4, "asymmetry": 0.4}, "Se2": {"Vzz_1e21_V_per_m2": -21.4, "asymmetry": 0.47}}}, "ground_state": {"method": "r²SCAN+rVV10", "program": "dft", "energy_above_hull_meV_per_atom": 5, "magnetic_order": "none"}, "notes_on_the_results": {"notes": ["By Löwdin's projections, Ga's p orbital along the axis of Vzz holds 0.56 electrons, and the two across it 0.57 each on average. These counts move charge from anions to cations, so they compare only between sites with like neighbours, and to about 0.03 electron. In our tests an imbalance of under 0.2 electron followed the gradient poorly.", "The remaining notes are on the crystal's structure and ground state.", "The crystal lies 5 meV per atom above another structure of this formula, one from OQMD in space group Fddd."]}, "run_times": {"this_property": ["r²SCAN+rVV10 single point with electric field gradients (14 atoms, 108 k-points): 21 s on 4 vCPUs (AMD EPYC).", "r²SCAN+rVV10 single point (14 atoms, 108 k-points): 29 s on 4 vCPUs (AMD EPYC).", "Together these used 3.3 vCPU-minutes."]}}